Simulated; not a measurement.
{"formula": "Ca3PbH2", "space_group": "Cmcm", "property": "lattice thermal conductivity", "of": {"temperature_K": 600}, "method": {"name": "the phonons' Boltzmann equation with three-phonon, four-phonon and isotope scattering, and wave-like tunnelling between branches, on forces from r²SCAN", "program": "The DFT code, phono3py 4.13 and FourPhonon 1.3, with our own scripts for the force constants", "known_error": "In our test of r²SCAN near 300 K on 7 crystals with such strongly damped phonons, it was typically a factor of 1.4 from the measured value, and mostly too low. None of those was a metal or a magnet, or held hydrogen."}, "notes": ["The conductivity is a mean over directions, for the perfect lattice as it is at 0 K, whether or not that survives to this temperature.", "The force constants were fitted to the forces in 118 randomly displaced supercells, with Born charges found by perturbation theory with r²SCAN.", "The strongest bonds set the cubic forces' share, which says little of a loosely held atom.", "The carriers' medians are weighted by the heat that each mode carries, and that of the free path needn't be the product of the other two. These medians follow whichever modes still carry the heat, so more scattering can raise them.", "Branches are counted from the lowest at each wavevector.", "The phonons' mesh has 770 wavevectors, and a listed mode's share of the heat is that of all its equivalent wavevectors together. The modes nearest Γ also stand for the longer waves that the mesh misses, so their shares, and those of the lowest frequencies, depend on the mesh. The four-phonon rates are sampled at random, so the lifetime and share of a mode that is scattered mostly that way can be far off.", "Tunnelling between branches is in the conductivity, and is left out of the shares of the heat and of the medians.", "Hydrogen's zero-point motion is large, and its effect on the force constants is left out. In our test, r²SCAN gave LiH 1.5 times its measured conductivity, and NaH 3 times a pressed pellet's.", "An element's sites are numbered in the order in which the structure lists them.", "Wavevectors q are in the reciprocal axes of the conventional cell. After ≡ comes the shortest equivalent one.", "The vibrations are calculated without spin–orbit coupling, which can shift them with such heavy atoms.", "The remaining notes are on the crystal's structure and ground state.", "The ground state's two gaps alone don't show whether spin–orbit coupling has inverted the bands.", "Without spin–orbit coupling, the gap in r²SCAN of a compound of Pb, Bi or Po can be far wider than the real one, as it is in PbTe and Bi₂Te₃.", "With spin–orbit coupling a gap in r²SCAN is usually too narrow, unless the bands are inverted, so it needn't be nearer the real one than the gap without."], "caution": "Some of these results are doubtful; see the notes after them.", "structure": {"cell": {"a": 8.887, "b": 11.415, "c": 5.265}, "sites": [["Ca", "4c", 0, 0.1084, 0.25], ["Ca", "8g", 0.2033, 0.3893, 0.25], ["Pb", "4c", 0, 0.6929, 0.25], ["H", "8e", 0.1515, 0, 0]], "relaxed_in": "r²SCAN", "starting_structure": "a measured one from the Crystallography Open Database"}, "values": {"conductivity_W_per_m_K": 1.1, "conductivity_by_axis_W_per_m_K": {"a": 1.0, "b": 0.88, "c": 1.5}, "isotopically_pure_conductivity_W_per_m_K": 1.2, "conductivity_in_100_nm_grains_W_per_m_K": 0.94, "conductivity_by_axis_within_one_100_nm_grain_W_per_m_K": {"a": 0.88, "b": 0.69, "c": 1.3}, "frequency_below_which_heat_is_carried_in_100_nm_grains_cm-1": {"50%": 47, "90%": 219}, "percent_of_heat_by_the_lowest_three_branches_in_100_nm_grains": 54, "lattice_thermal_diffusivity_mm2_per_s": 0.7, "isochoric_heat_capacity_MJ_per_m3_K": 1.63, "heat_carriers": {"median_free_path_nm": 14, "median_speed_km_per_s": 2.1, "median_lifetime_ps": 6.3, "percent_of_heat_capacity_that_carries_half_the_heat": 0.68}, "frequency_below_which_heat_is_carried_cm-1": {"50%": 37, "90%": 207}, "percent_of_heat_by_frequency_cm-1": {"0 to 25": 29, "25 to 50": 34, "50 to 75": 6, "75 to 100": 3, "100 to 125": 4, "125 to 150": 5, "150 to 175": 5, "175 to 200": 4, "200 to 225": 4, "225 to 250": 4, "over 250": 3}, "percent_of_heat_by_branch": {"1": 19, "2": 22, "3": 23, "4": 2, "5": 3, "6": 1, "7 to 36": 31}, "modes_that_carry_the_most_heat": [{"branch": 3, "at": "q = (0, 0, 1/11)", "equivalent_wavevectors": 2, "frequency_cm-1": 25, "speed_km_per_s": 4.2, "lifetime_ps": 32, "percent_of_heat": 4.7}, {"branch": 3, "at": "q = (0, 1/5, 0)", "equivalent_wavevectors": 2, "frequency_cm-1": 21, "speed_km_per_s": 3.4, "lifetime_ps": 42, "percent_of_heat": 4.1}, {"branch": 1, "at": "q = (0, 1/5, 1/11)", "equivalent_wavevectors": 4, "frequency_cm-1": 19, "speed_km_per_s": 2.1, "lifetime_ps": 48, "percent_of_heat": 3.0}, {"branch": 3, "at": "q = (1/7, 0, 1/11)", "equivalent_wavevectors": 4, "frequency_cm-1": 35, "speed_km_per_s": 4.0, "lifetime_ps": 11, "percent_of_heat": 2.4}, {"branch": 3, "at": "q = (0, 1/5, 1/11)", "equivalent_wavevectors": 4, "frequency_cm-1": 34, "speed_km_per_s": 3.8, "lifetime_ps": 11, "percent_of_heat": 2.3}, {"branch": 2, "at": "q = (1/7, 1/5, 1/11)", "equivalent_wavevectors": 8, "frequency_cm-1": 23, "speed_km_per_s": 2.3, "lifetime_ps": 18, "percent_of_heat": 2.3}, {"branch": 1, "at": "q = (1/7, 0, 1/11)", "equivalent_wavevectors": 4, "frequency_cm-1": 18, "speed_km_per_s": 2.2, "lifetime_ps": 32, "percent_of_heat": 2.1}, {"branch": 1, "at": "q = (1/7, 1/5, 0)", "equivalent_wavevectors": 4, "frequency_cm-1": 17, "speed_km_per_s": 2.1, "lifetime_ps": 35, "percent_of_heat": 2.0}], "heat_capacity_weighted_anharmonic_linewidth_percent_of_frequency": 6.0, "cubic_forces_at_classical_thermal_displacements_percent_of_harmonic": 28, "four_phonon_percent_of_heat_carrying_phonons_scattering": 17, "tunnelling_percent_of_conductivity": 19}, "ground_state": {"method": "r²SCAN", "program": "dft", "energy_above_hull_meV_per_atom": 0, "magnetic_order": "none"}, "notes_on_the_results": {"notes": ["The conductivity would be 19% higher without four-phonon scattering, and unchanged in the relaxation-time approximation.", "Our own correction for the longest sound waves, which phono3py's mesh samples poorly, gives 12% of the conductivity.", "The grains' walls are taken to scatter every phonon. The conductivity in grains includes 0.22 W/(m K) of tunnelling, which was calculated again with the walls' scattering added to the modes' widths. The values by axis within one grain include tunnelling.", "Tunnelling isn't calculated again for the mean values without four-phonon scattering and with one isotope of each element, but is held at 0.22 W/(m K).", "By the fitted force constants, the lowest optical mode at Γ is 46 cm⁻¹, with 52% of its kinetic energy on Pb and 47% on Ca (34% on Ca2 and 13% on Ca1); and the lowest mode of the waves that double the cell, at the zone-boundary point q = (1, 0, 0) ≡ (0, 1, 0), is 17 cm⁻¹, with 52% of its kinetic energy on Pb and 48% on Ca (48% on Ca2). Under 40 cm⁻¹ the fit can be off by tens of cm⁻¹, and can hide a weak instability. A mode can be low because its atoms are heavy, so these shares needn't show which atom is held most loosely.", "At 600 K its phonons are strongly damped. Heat then also shifts their frequencies, which is left out, and can change the value by a third or more.", "A separate calculation of its harmonic spectrum, by frozen waves, found no imaginary mode at its own wavevectors."]}, "run_times": {"this_property": ["Drawing of randomly displaced supercells: 1 s on 4 vCPUs (AMD EPYC).", "r²SCAN single point, 122 runs: from 14 s (36 atoms, 18 k-points) to 54 s (60 atoms, 36 k-points) on 16 vCPUs (AMD EPYC), summing to 56 min.", "r²SCAN DFPT permittivity and Born charges with their ground state (12 atoms, 175 k-points, further k-points of its own for the field's response): 60 s on 16 vCPUs (AMD EPYC).", "phono3py and FourPhonon, phonon Boltzmann transport with three-phonon scattering and randomly sampled four-phonon processes, after a fit of force constants to given forces (12 atoms, 770 three-phonon q-points): 3.7 min on 16 vCPUs (AMD EPYC).", "Together these used 16 vCPU-hours."]}}